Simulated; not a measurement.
{"formula": "RbK3(O2)3", "space_group": "R-3c", "property": "Bader charges", "method": {"name": "r²SCAN, with Bader's analysis of the density", "program": "our DFT code", "known_error": "In our tests on over 100 crystals, our DFT code's and VASP's mean charges of an element differed by 0.01 e in the median, and by about 0.3 e at most, in perchlorates, where our DFT code's match a calculation with all the electrons."}, "notes": ["A Bader charge is not an oxidation state: in a salt it's usually smaller, and in an alloy it also counts how the atoms share the space.", "Our own script averages the atoms' charges, and gives any maximum of the density on a bond between two like atoms of a non-metal or metalloid to those atoms.", "Electrons between the atoms, as in an electride, count as an atom's unless the density has a maximum there.", "The remaining notes are on the crystal's structure and ground state.", "r²SCAN can give a metal moments that are too large, or that the real one lacks, and can choose the wrong order."], "caution": "The crystal's structure or ground state is in some doubt; see the notes after the results.", "values": {"mean_charges_e": {"Rb": 0.87, "K": 0.86, "O": -0.57}, "mean_basin_volumes_Å3": {"Rb": 26.7, "K": 21.2, "O": 17.8}}, "structure": {"cell": {"a": 13.235, "c": 7.859}, "sites": [["Rb", "6b", 0, 0, 0], ["K", "18e", 0.4802, 0, 0.25], ["O", "36f", 0.032, 0.2048, 0.3243]], "relaxed_in": "r²SCAN", "starting_structure": "a calculated one from the Alexandria database"}, "ground_state": {"method": "r²SCAN", "program": "our DFT code", "energy_above_hull_meV_per_atom": 41, "magnetic_order": "ferromagnetic", "kind_of_order_is_decided_in_this_method": false}, "notes_on_the_results": {"notes": ["The remaining notes are on the crystal's structure and ground state.", "Started from a learned potential's guess instead, DFT relaxes the crystal into another form, with space group C2/c and 19.17 Å³ per atom, which is 15 meV per atom lower, and which the energy above the hull doesn't count.", "The magnetic order is undecided, since the lowest states are too close to rank with confidence.", "The crystal's O₂ or O₃ groups have unpaired electrons, which r²SCAN spreads into a band. The superoxides of K, Rb and Cs are really insulators (Kováčik et al., 2012, arXiv:1206.1423), and this crystal may well be one too."]}, "run_times": {"this_property": ["Our DFT code, r²SCAN single point with Bader charges (20 atoms, 256 k-points, spin-polarised): 55 s on 16 vCPUs (Intel Xeon)."]}}